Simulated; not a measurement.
{"material": "amorphous SiO₂/largely crystalline HfO₂ with an oxide layer of 75% Zr and 25% Dy", "family": "dipole layers between amorphous silica and largely crystalline hafnia", "design": {"dopant": "Dy", "codopant": "Zr", "share": 75}, "added_cations_1e14_per_cm2": {"Dy": 1.81, "Zr": 5.44}, "method": "Learned potentials made this structure. NEP89 quenched the two films, and PET-MAD relaxed them, and then, with every mass set to 25 u, melted the middle of the stack at 5000 K, held it at 3200 K for 4.5 ps, cooled it to 1400 K in 9 ps and then to 100 K, and relaxed it. r²SCAN in our DFT code at 500 eV (PAW, Γ point, dipole correction) then relaxed it for up to 12 steps, towards 0.12 eV/Å. Atoms tagged 0 stayed where the potentials put them, and those tagged 2 moved as one body. The undoped stacks' and crystalline oxides' values were calculated beforehand in our DFT code, with the same PAW files. A threshold shift is the vacuum step of a blank, which is the same stack with a layer of HfO₂, less this stack's. The learned potential is poor for open 4f shells, so it melted Y in place of Dy, and only the DFT relaxation tells the two apart. There Dy is trivalent, with its 4f electrons held in the core, so their levels are left out of the gap.", "check_against_measurements": "This method missed its check: for six elements, differences between mean shifts were 0.32 V off, where 0.25 was allowed and predicting no change gives 0.44. That supports a large change's direction, and not its size. The other quantities are unchecked. Measured with Dy alone, in other stacks: about −0.25 V from a 1 nm cap, of which an unknown share reached the interface (Van Elshocht et al., Journal of Vacuum Science and Technology B 27, 209, 2009). No measured shift was compared for Zr.", "limits": "There is no silicon channel, gate metal or fixed charge, and the layer was put at the interface by hand. The potentials have no explicit long-range electrostatics. PET-MAD's energies favour large dipoles more than r²SCAN's do, so it probably exaggerates differences between layers. The slab's free faces can set its gap. The melt's height is fixed by an assumed volume for each oxide, which the added thickness mostly repeats.", "note": "This is one small glass. Its step scatters from glass to glass by 0.6 to 1.2 V, depending on the layer, so only the mean of many is a prediction. A state's shares are as our DFT code divides it among the atoms, and another division would give other shares.", "caution": "Some of these results are doubtful; see the notes after them.", "zero_of_the_shifts": "The blank only adds HfO₂ to HfO₂, which should shift nothing, yet its vacuum step lies 0.26 ± 0.05 V from that of the stack with no layer, for an unknown cause. So the zero of these shifts is unsure by about that much, and those from the blank were mostly more negative than the measured ones. This layer's mean shift is negative from the blank and positive from the stack with no layer, so the calculation doesn't show which way it moves a threshold.", "threshold_shift_of_all_cells_V": {"mean": -0.199, "standard_error": 0.063, "cells": 128, "mean_from_the_stack_with_no_layer": 0.065}, "r2SCAN": {"vacuum_step_hafnia_less_silica_eV": -1.314, "slab_gap_eV": 3.94, "highest_filled_state_shares": {"O": 0.95, "Si": 0.02, "Hf": 0.02, "Zr": 0.01, "Dy": 0.0}, "lowest_empty_state_shares": {"O": 0.39, "Si": 0.0, "Hf": 0.59, "Zr": 0.01, "Dy": 0.0}, "threshold_shift_V": 0.348, "largest_force_left_eV_per_angstrom": 0.067, "dopants": {"Dy": {"effective_coordination_number": 5.71, "oxygen_bond_angstrom": 2.283, "share_of_its_oxygens_on_Si": 0.38, "share_of_its_oxygens_on_Hf": 0.77}, "Zr": {"effective_coordination_number": 5.3, "oxygen_bond_angstrom": 2.079, "share_of_its_oxygens_on_Si": 0.38, "share_of_its_oxygens_on_Hf": 0.66}}, "Si_O_Si_bridges": 38, "oxygens_on_one_Si": 20, "O_O_bonds": 0}, "HSE06_on_that_structure": {"vacuum_step_hafnia_less_silica_eV": -1.436, "slab_gap_eV": 5.02}, "structure_from_the_learned_potentials": {"cell_angstrom": [10.5, 10.5, 29.0], "elements": "O Si Si Si O O O Si O O O O O O O Si O O Si Si O O Si O O Si O O Si O Si O Si O Si O O O Si O O O O O Si Si O O O Si O O O O Si O O Si O O O O O Si O Si O Si Si Si O O O O Hf O O O Hf Hf O Hf O Hf Hf O O Hf O O O O Hf O O O O Hf Hf O O O Hf O O Hf O O O O Hf O Hf Hf O O Hf Hf Hf O O O O O O O O O Hf O O Hf Hf Hf Hf O O O O Hf O O O O O Zr O Zr O Zr O O Zr O Dy Zr O O O Zr Dy O O O O O O", "tags": "00010101100101010011101101110001011110000001000010010101011110101100010112121211111222221212111212222222112122211212121121221211112122121122211111111111111111111111111", "positions_angstrom": [[7.743, 0.365, 5.42], [9.655, 6.299, 8.038], [7.18, 1.645, 6.295], [9.796, 5.661, 10.955], [1.966, 5.513, 5.622], [2.661, 3.908, 9.569], [10.245, 7.582, 7.253], [2.336, 9.316, 10.189], [1.576, 0.158, 10.759], [6.762, 8.245, 5.225], [7.498, 1.3, 7.873], [8.413, 9.501, 12.111], [8.402, 5.485, 7.388], [7.612, 1.466, 11.483], [0.429, 5.288, 7.96], [0.658, 1.007, 14.964], [3.124, 0.401, 6.646], [3.268, 7.054, 7.384], [2.213, 4.23, 18.296], [1.674, 3.685, 10.825], [6.606, 6.967, 11.308], [9.973, 4.476, 5.668], [5.492, 5.882, 10.892], [5.546, 9.281, 12.911], [5.882, 6.712, 7.213], [9.724, 6.771, 13.804], [4.391, 5.785, 12.113], [7.174, 9.965, 9.935], [1.796, 0.036, 7.516], [5.55, 1.588, 6.095], [4.544, 6.226, 7.971], [1.657, 7.956, 10.644], [3.195, 3.532, 8.062], [9.468, 6.531, 9.628], [3.124, 2.214, 13.271], [0.546, 2.585, 10.541], [4.06, 3.226, 14.197], [1.057, 1.199, 8.41], [6.973, 10.341, 8.422], [4.412, 6.795, 5.086], [4.245, 4.676, 7.588], [9.366, 8.758, 5.234], [4.045, 2.17, 8.171], [2.537, 3.238, 12.121], [7.913, 9.271, 5.814], [8.308, 4.665, 5.991], [7.144, 5.593, 5.187], [2.264, 9.379, 8.561], [2.938, 8.959, 13.26], [2.872, 6.86, 5.806], [5.365, 10.351, 8.064], [4.692, 6.385, 9.567], [7.734, 9.245, 7.463], [3.827, 9.446, 10.883], [6.051, 6.814, 5.601], [9.574, 0.446, 10.089], [7.751, 3.126, 5.965], [8.258, 0.088, 10.972], [0.812, 6.98, 13.69], [7.824, 7.61, 16.566], [0.531, 7.607, 16.343], [1.903, 3.441, 7.05], [9.001, 4.283, 10.973], [0.908, 4.65, 6.528], [0.921, 5.158, 11.171], [4.08, 9.828, 12.467], [0.64, 10.018, 6.545], [0.274, 8.526, 6.054], [4.538, 0.976, 7.213], [0.538, 1.085, 9.946], [1.712, 7.989, 5.416], [1.967, 1.542, 14.145], [8.873, 8.084, 14.271], [2.116, 5.877, 22.093], [7.482, 4.011, 18.581], [10.089, 2.381, 21.886], [0.573, 9.457, 18.012], [2.117, 9.377, 22.096], [4.686, 2.383, 19.832], [4.728, 5.359, 14.174], [8.821, 4.191, 20.058], [10.08, 5.832, 19.705], [8.689, 5.775, 18.133], [3.583, 9.376, 23.493], [6.247, 0.633, 22.391], [7.362, 2.384, 22.094], [4.835, 5.882, 21.909], [6.247, 7.631, 22.392], [2.907, 9.592, 18.908], [4.878, 0.63, 23.866], [3.626, 7.27, 19.291], [7.693, 4.133, 23.91], [1.956, 8.21, 14.977], [6.196, 5.808, 18.295], [1.22, 2.895, 18.4], [7.36, 9.382, 22.096], [3.115, 4.062, 16.964], [3.583, 2.375, 23.493], [8.84, 2.381, 23.474], [10.132, 7.631, 23.841], [7.691, 0.634, 23.909], [10.088, 5.88, 21.886], [3.582, 5.876, 23.491], [4.834, 9.381, 21.91], [0.811, 7.668, 20.092], [2.034, 0.802, 18.097], [2.435, 7.625, 23.91], [5.758, 2.73, 18.107], [2.435, 4.126, 23.909], [4.878, 7.627, 23.867], [1.003, 0.626, 22.374], [1.345, 5.654, 18.34], [10.015, 9.246, 19.744], [1.003, 4.126, 22.371], [9.873, 1.784, 14.364], [2.434, 0.626, 23.914], [7.55, 5.722, 15.807], [8.84, 5.88, 23.474], [4.822, 5.795, 19.781], [3.456, 4.267, 19.459], [10.133, 4.128, 23.842], [8.534, 9.406, 18.347], [10.13, 0.631, 23.842], [4.878, 4.13, 23.868], [6.001, 7.582, 20.286], [4.836, 2.383, 21.91], [3.026, 1.506, 19.723], [8.805, 7.531, 20.027], [4.673, 9.204, 19.706], [5.748, 0.592, 20.088], [2.117, 2.375, 22.096], [7.382, 7.569, 18.589], [1.002, 7.627, 22.372], [8.838, 9.38, 23.474], [4.616, 2.808, 16.294], [7.362, 5.881, 22.094], [0.369, 0.638, 20.111], [6.04, 4.081, 20.287], [7.693, 7.631, 23.908], [6.247, 4.132, 22.392], [10.088, 9.381, 21.886], [3.627, 1.253, 17.012], [7.34, 3.42, 13.672], [8.438, 0.26, 16.056], [3.221, 6.503, 14.424], [7.143, 8.124, 12.825], [9.183, 5.541, 14.691], [9.45, 9.03, 16.269], [6.26, 1.641, 15.802], [10.14, 2.559, 19.756], [5.923, 9.104, 18.192], [8.432, 2.09, 18.697], [7.466, 3.367, 11.737], [6.453, 6.508, 14.161], [2.412, 6.81, 12.19], [1.968, 7.82, 18.078], [0.752, 4.229, 20.372], [8.046, 3.79, 16.543], [3.987, 0.96, 12.676], [8.088, 2.271, 15.174], [6.965, 0.568, 17.753], [5.663, 4.69, 15.809], [0.826, 1.234, 16.532], [6.057, 4.376, 10.78], [3.07, 8.338, 16.545], [9.295, 6.556, 12.219], [0.57, 9.837, 14.888]]}, "structure_after_r2SCAN": {"cell_angstrom": [10.5, 10.5, 29.0], "elements": "O Si Si Si O O O Si O O O O O O O Si O O Si Si O O Si O O Si O O Si O Si O Si O Si O O O Si O O O O O Si Si O O O Si O O O O Si O O Si O O O O O Si O Si O Si Si Si O O O O Hf O O O Hf Hf O Hf O Hf Hf O O Hf O O O O Hf O O O O Hf Hf O O O Hf O O Hf O O O O Hf O Hf Hf O O Hf Hf Hf O O O O O O O O O Hf O O Hf Hf Hf Hf O O O O Hf O O O O O Zr O Zr O Zr O O Zr O Dy Zr O O O Zr Dy O O O O O O", "tags": "00010101100101010011101101110001011110000001000010010101011110101100010112121211111222221212111212222222112122211212121121221211112122121122211111111111111111111111111", "positions_angstrom": [[7.743, 0.365, 5.42], [9.655, 6.299, 8.038], [7.18, 1.645, 6.295], [9.799, 5.711, 10.975], [1.966, 5.513, 5.622], [2.664, 3.934, 9.559], [10.245, 7.582, 7.253], [2.347, 9.364, 10.195], [1.55, 0.183, 10.76], [6.762, 8.245, 5.225], [7.498, 1.3, 7.873], [8.445, 9.563, 12.104], [8.402, 5.485, 7.388], [7.604, 1.52, 11.514], [0.429, 5.288, 7.96], [0.634, 1.185, 14.958], [3.124, 0.401, 6.646], [3.268, 7.054, 7.384], [2.196, 4.448, 18.317], [1.68, 3.739, 10.818], [6.617, 7.04, 11.314], [9.973, 4.476, 5.668], [5.5, 5.956, 10.895], [5.554, 9.398, 12.892], [5.882, 6.712, 7.213], [9.733, 6.89, 13.823], [4.411, 5.878, 12.128], [7.176, 10.011, 9.943], [1.796, 0.036, 7.516], [5.55, 1.588, 6.095], [4.544, 6.226, 7.971], [1.706, 7.995, 10.668], [3.195, 3.532, 8.062], [9.469, 6.546, 9.627], [3.136, 2.339, 13.284], [0.563, 2.627, 10.541], [4.07, 3.359, 14.207], [1.057, 1.199, 8.41], [6.973, 10.341, 8.422], [4.412, 6.795, 5.086], [4.245, 4.676, 7.588], [9.366, 8.758, 5.234], [4.045, 2.17, 8.171], [2.562, 3.35, 12.119], [7.913, 9.271, 5.814], [8.308, 4.665, 5.991], [7.144, 5.593, 5.187], [2.264, 9.379, 8.561], [2.936, 9.07, 13.248], [2.872, 6.86, 5.806], [5.365, 10.351, 8.064], [4.694, 6.427, 9.563], [7.734, 9.245, 7.463], [3.837, 9.566, 10.87], [6.051, 6.814, 5.601], [9.554, 0.526, 10.074], [7.751, 3.126, 5.965], [8.257, 0.155, 10.973], [0.826, 7.086, 13.743], [7.823, 7.818, 16.586], [0.534, 7.809, 16.368], [1.903, 3.441, 7.05], [8.996, 4.339, 11.031], [0.908, 4.65, 6.528], [0.924, 5.21, 11.163], [4.078, 9.938, 12.457], [0.64, 10.018, 6.545], [0.274, 8.526, 6.054], [4.538, 0.976, 7.213], [0.534, 1.126, 9.945], [1.712, 7.989, 5.416], [1.949, 1.712, 14.147], [8.893, 8.211, 14.275], [2.068, 6.117, 22.116], [7.453, 4.23, 18.618], [10.041, 2.622, 21.909], [0.548, 9.682, 18.021], [2.069, 9.618, 22.119], [4.656, 2.616, 19.862], [4.762, 5.509, 14.19], [8.796, 4.424, 20.084], [10.053, 6.06, 19.716], [8.667, 5.976, 18.143], [3.535, 9.616, 23.516], [6.199, 0.873, 22.414], [7.314, 2.624, 22.117], [4.786, 6.122, 21.932], [6.199, 7.871, 22.415], [2.889, 9.821, 18.902], [4.83, 0.87, 23.889], [3.608, 7.509, 19.313], [7.645, 4.373, 23.933], [1.968, 8.362, 14.981], [6.169, 6.04, 18.312], [1.189, 3.119, 18.412], [7.312, 9.623, 22.119], [3.113, 4.243, 16.998], [3.534, 2.616, 23.516], [8.791, 2.621, 23.497], [10.084, 7.872, 23.864], [7.643, 0.874, 23.932], [10.04, 6.12, 21.909], [3.534, 6.116, 23.514], [4.786, 9.622, 21.933], [0.786, 7.902, 20.111], [2.008, 1.024, 18.081], [2.386, 7.866, 23.933], [5.728, 2.931, 18.136], [2.387, 4.366, 23.932], [4.83, 7.868, 23.89], [0.955, 0.866, 22.397], [1.338, 5.876, 18.354], [10.001, 9.48, 19.753], [0.955, 4.366, 22.394], [9.847, 1.95, 14.338], [2.386, 0.866, 23.937], [7.555, 5.906, 15.854], [8.791, 6.12, 23.497], [4.802, 6.037, 19.801], [3.432, 4.509, 19.484], [10.085, 4.368, 23.865], [8.51, 9.636, 18.368], [10.082, 0.871, 23.865], [4.83, 4.37, 23.89], [5.978, 7.82, 20.304], [4.787, 2.623, 21.933], [3.001, 1.756, 19.699], [8.786, 7.751, 20.024], [4.648, 9.44, 19.723], [5.715, 0.822, 20.12], [2.069, 2.615, 22.118], [7.355, 7.809, 18.599], [0.954, 7.867, 22.394], [8.79, 9.621, 23.497], [4.605, 2.988, 16.317], [7.314, 6.122, 22.118], [0.346, 0.866, 20.135], [6.014, 4.321, 20.307], [7.645, 7.871, 23.931], [6.199, 4.372, 22.415], [10.04, 9.621, 21.909], [3.59, 1.433, 16.974], [7.288, 3.568, 13.688], [8.444, 0.461, 16.076], [3.256, 6.647, 14.441], [7.141, 8.226, 12.822], [9.177, 5.681, 14.73], [9.451, 9.229, 16.279], [6.268, 1.828, 15.853], [10.116, 2.789, 19.779], [5.902, 9.342, 18.219], [8.396, 2.305, 18.756], [7.44, 3.427, 11.758], [6.476, 6.656, 14.179], [2.398, 6.842, 12.224], [1.956, 8.045, 18.095], [0.725, 4.461, 20.389], [8.028, 3.975, 16.579], [3.985, 1.071, 12.697], [8.086, 2.457, 15.2], [6.962, 0.79, 17.784], [5.656, 4.869, 15.844], [0.788, 1.451, 16.525], [6.057, 4.447, 10.77], [3.074, 8.504, 16.554], [9.342, 6.638, 12.232], [0.57, 10.014, 14.895]]}, "notes_on_the_results": {"known_limit": "Where our DFT code holds a lanthanide's 4f shell in the core, it uses pslibrary's PAW files with an added f projector. That projector was set by agreement with VASP, so a repeat in VASP isn't wholly independent. "}, "run_times": ["melt and quench of 2 cells with the learned potential PET-MAD, 64 runs (167 atoms): 2,020 to 5,222 s each on 4 vCPUs (AMD EPYC, Intel Xeon).", "r²SCAN relaxation in our DFT code, 128 runs (167 atoms): 122 to 805 s each on 16 vCPUs (AMD EPYC, Intel Xeon).", "HSE06 single point in our DFT code, 4 runs (167 atoms): 458 to 646 s each on 16 vCPUs (AMD EPYC)."]}